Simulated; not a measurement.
{"formula": "MnCu3Au3", "space_group": "P6_3/m", "property": "Bader charges", "method": {"name": "r²SCAN, with Bader's analysis of the density", "program": "our DFT code", "known_error": "In our tests on over 100 crystals, our DFT code's and VASP's mean charges of an element differed by 0.01 e in the median, and by about 0.3 e at most, in perchlorates, where our DFT code's match a calculation with all the electrons."}, "notes": ["A Bader charge is not an oxidation state: in a salt it's usually smaller, and in an alloy it also counts how the atoms share the space.", "Our own script averages the atoms' charges, and gives any maximum of the density on a bond between two like atoms of a non-metal or metalloid to those atoms.", "Electrons between the atoms, as in an electride, count as an atom's unless the density has a maximum there.", "The values leave out spin–orbit coupling.", "The remaining notes are on the crystal's structure and ground state.", "r²SCAN can give a metal moments that are too large, or that the real one lacks, and can choose the wrong order."], "structure": {"cell": {"a": 7.258, "c": 4.554}, "sites": [["Mn", "2c", "1/3", "2/3", 0.25], ["Cu", "6h", 0.4823, 0.107, 0.25], ["Au", "6h", 0.0418, 0.7849, 0.25]], "relaxed_in": "r²SCAN", "starting_structure": "a calculated one from the Alexandria database"}, "values": {"mean_charges_e": {"Mn": 0.89, "Cu": 0.11, "Au": -0.41}, "mean_basin_volumes_Å3": {"Mn": 11.6, "Cu": 12.3, "Au": 18.5}}, "ground_state": {"method": "r²SCAN", "program": "our DFT code", "energy_above_hull_meV_per_atom": 97, "magnetic_order": "antiferromagnetic"}, "run_times": {"this_property": ["Our DFT code, r²SCAN single point with Bader charges (14 atoms, 539 k-points, spin-polarised): 76 s on 16 vCPUs (Intel Xeon)."]}}